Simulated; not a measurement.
{"formula": "Mg2Te2O7", "space_group": "Cm", "property": "doping limits", "method": {"name": "r²SCAN supercells of the charged native defects, at one k-point, corrected for their size, and set against HSE06's band edges", "program": "VASP 6.6.1, with our DFT code for the band edges and the permittivity, and pydefect 0.10.1 for the correction", "known_error": "Where two crystals' limits differed by 0.75 eV or more, the one with the lower value had reached the higher measured carrier density in 26 of 26 p-type pairs, mostly against three oxides, and 36 of 47 n-type ones, and in wide gaps the limits can be too hopeful by 0.7 eV or more."}, "notes": ["A limit is the Fermi level at which the first of these native defects costs nothing, and says nothing of whether a dopant dissolves or is shallow.", "The remaining notes are on the crystal's structure and ground state.", "The gap in r²SCAN is typically 20 to 30% too narrow, by our tests."], "structure": {"cell": {"a": 6.773, "b": 8.132, "c": 5.298, "beta": 96.07}, "sites": [["Mg", "4b", 0, 0.1984, 0], ["Te", "2a", 0.2654, 0, 0.567], ["Te", "2a", 0.7218, 0, 0.371], ["O", "2a", 0.0524, 0, 0.3054], ["O", "2a", 0.0801, 0, 0.8094], ["O", "2a", 0.4293, 0, 0.2801], ["O", "4b", 0.2349, 0.3285, 0.1356], ["O", "4b", 0.386, 0.1922, 0.6793]], "relaxed_in": "r²SCAN", "starting_structure": "a calculated one from the Alexandria database"}, "values": {"host_band_gap_eV": 4.49, "p_type_limit_above_valence_band_eV": 1.39, "n_type_limit_below_conduction_band_eV": null, "growth_for_these_limits": "the only one that competing phases leave"}, "ground_state": {"method": "r²SCAN", "program": "our DFT code", "energy_above_hull_meV_per_atom": 59, "magnetic_order": "none"}, "notes_on_the_results": {"notes": ["The limits are from vacancies of Mg, Te and O; interstitial Mg, Te and O; the antisites Mg on Te, Mg on O, Te on Mg, Te on O, O on Mg and O on Te. Of the sites of O, only three were calculated. Net charges are in brackets, with any spin. The elements' usual charges are no guide here, so each is taken with its electrons paired at growing charges of both signs, up to one that is too great for it, and beyond 4 only as far as its ions' full charges lead. One that involves only Mg keeps its usual charge, though. Unpaired electrons are tried where one of those states has a level for them. A listed state needn't be the defect's stable one anywhere in the gap, and at a high charge may include carriers that the host traps beside it. A defect that rebuilds its bonds in a way that wasn't calculated may cost less, which would make a limit too hopeful. The supercell has 66 atoms, and its images lie 9.7 Å apart. There, at one mean-value k-point, away from Γ, VASP relaxed 228 defect structures with PBEsol, and then, with r²SCAN, each defect's best at each charge that it held. A relaxation stops, often at its first step in the second functional, once it is predicted to gain under 4 meV more in the first or 8 meV in the second, and that gain is counted. One that runs out of steps may have up to 50 meV left. The size correction (after Kumagai and Oba) uses a static permittivity of 6.9 to 15.8 by axis.", "Aligned by the mean electrostatic potential, HSE06's valence-band top lies 0.63 eV below r²SCAN's, and its conduction-band bottom 0.38 eV above r²SCAN's, whose gap is 3.48 eV with the supercell's settings. These values leave out spin–orbit coupling, which hardly changes the ground state's gap. The chemical potentials are bounded by the crystal's competing phases, calculated in our DFT code with r²SCAN at 0 K, and by O₂ at 1000 K and 1 bar, with free energies from CODATA and the NIST-JANAF tables. Any lower form of its own formula is ignored. These energies put the crystal 59 meV per atom above its competing phases of other formulas, so it is taken as level with them, which narrows the chemical potentials' range or fixes them. No growth is in equilibrium with so unstable a crystal. Its own atoms' chemical potentials are on average 0.06 eV higher than those that are used, and one element's may be many times that, which could shift a limit either way.", "p-type limit: 1.39 eV, counted from the valence-band top into the gap. With the Fermi level there, the O vacancy (2+) costs nothing. This is with chemical potentials, counted from the elements at 0 K, of −5.38 eV for Mg, −1.35 eV for Te and −0.98 eV for O, in equilibrium with solid MgTeO₄ from the Materials Project, solid Mg₃TeO₆ from the Materials Project and solid Mg₂Te₃O₈ from the Materials Project. By these energies the crystal can't form from O₂ at 1000 K and 1 bar (−1.10 eV for O).", "In that growth, with the Fermi level at the valence-band top, the formation energies, in the order in which the donors would pin it, are −2.79 eV for the O vacancy (2+), −2.22 eV for Te on Mg (2+), −4.10 eV for Te on Mg (4+), −1.93 eV for interstitial Mg (2+), −2.75 eV for Te on Mg (3+, spin 1/2), −2.62 eV for the O vacancy (3+, spin 1/2), −2.54 eV for Mg on O (4+), −3.01 eV for Te on O (6+), −0.99 eV for Mg on O (2+), −2.03 eV for Te on O (5+, spin 1/2), −1.18 eV for Mg on O (3+, spin 1/2), −1.46 eV for interstitial Te (4+), −2.12 eV for interstitial Te (6+), −1.56 eV for interstitial Te (5+, spin 1/2), −0.89 eV for interstitial Te (3+, spin 1/2), −0.46 eV for Te on O (3+, spin 1/2), −0.20 eV for interstitial Te (2+), −0.26 eV for Te on O (4+), 0.19 eV for the O vacancy (+, spin 1/2), 0.72 eV for Te on O (2+), 0.39 eV for Te on Mg (+, spin 1/2), 0.82 eV for interstitial O (2+), 2.90 eV for interstitial O (4+), 0.93 eV for interstitial Mg (+, spin 1/2), 1.82 eV for interstitial O (+, spin 1/2), 4.34 eV for O on Mg (2+) and 4.58 eV for O on Mg (+, spin 1/2). Where a defect costs more at a greater charge, by these energies it never takes that charge with the Fermi level in the gap. For the Te vacancy (2+), the Te vacancy (4+), the O vacancy (4+), a lower form of interstitial Te (4+), a lower form of interstitial Te (6+), a lower form of interstitial O (4+), Mg on Te (2+), Mg on Te (4+), a lower form of Te on O (4+), a lower form of Te on O (6+), Te on O (8+), Te on O (7+), O on Mg (4+), O on Te (2+) and O on Te (4+) there is only a rough estimate from PBEsol, by which each would pin the Fermi level later. Around the O vacancy (2+), one O atom nearby moves 2.5 Å, into the empty site (so that the vacancy is then on that atom's site), and then has 1 Te at 1.83 Å and 1 Mg at 2.04 Å.", "n-type limit: not settled, since the whole cell rearranged around the O vacancy (4−) and Te on Mg (2−), which might pin first. The structures that did settle put it at 1.30 eV or more, counted from the conduction-band bottom into the gap. With the Fermi level at that value, interstitial O (2−) costs nothing. This is in the same growth.", "In that growth, with the Fermi level at the conduction-band bottom, the formation energies, in the order in which the acceptors would pin it, are −2.61 eV for interstitial O (2−), −1.70 eV for the Mg vacancy (2−), −1.18 eV for the O vacancy (2−), −1.11 eV for Mg on Te (4−), 0.01 eV for the O vacancy (−, spin 1/2), 0.03 eV for interstitial O (−, spin 1/2), 0.26 eV for Mg on Te (3−, spin 1/2), 0.27 eV for Mg on Te (2−), 0.94 eV for O on Mg (4−), 1.29 eV for the Te vacancy (5−, spin 1/2), 0.68 eV for O on Mg (2−), 1.17 eV for O on Mg (3−, spin 1/2), 1.65 eV for the Te vacancy (4−, spin 1), 1.97 eV for Te on O (4−), 2.46 eV for O on Te (4−), 1.33 eV for the Te vacancy (2−), 2.50 eV for Te on O (3−, spin 1/2), 2.72 eV for the Te vacancy (3−, spin 1/2), 2.72 eV for O on Te (3−, spin 1/2), 1.31 eV for the Mg vacancy (−, spin 1/2), 2.83 eV for O on Te (2−), 2.93 eV for Te on O (2−), 2.14 eV for Mg on Te (−, spin 1/2), 3.18 eV for the Te vacancy (−, spin 1/2), 3.31 eV for O on Mg (−, spin 1/2), 4.27 eV for Te on O (−, spin 1/2) and 4.30 eV for O on Te (−, spin 1/2). Where a defect costs more at a greater charge, by these energies it never takes that charge with the Fermi level in the gap. For a lower form of the Te vacancy (4−, spin 1), the Te vacancy (6−), a lower form of the Te vacancy (3−, spin 1/2), interstitial Te (2−), interstitial Te (4−), a lower form of Mg on Te (4−), Mg on O (2−), Mg on O (4−), Te on Mg (4−), a lower form of Te on O (4−), a lower form of O on Mg (4−), O on Te (6−) and O on Te (8−) there is only a rough estimate from PBEsol, by which each would pin the Fermi level later. Interstitial O (2−) has 1 Te at 1.88 Å and 2 Mg at 2.16 Å, and 2 O atoms have moved 0.9 Å away from it.", "HSE06 often falls short in a gap this wide. DD-RSH-CAM, a hybrid whose exact exchange follows the crystal's screening in r²SCAN, puts the band edges 6.2 eV apart, by our DFT code and without spin–orbit coupling. In oxides that is often 0.5 eV or more too wide. With its edges in place of HSE06's, the same defects would give a p-type limit of 2.42 eV. In our tests on four oxides and nitrides, published n-type limits lay within about 0.2 eV of DD-RSH-CAM's, and three p-type ones between the two hybrids'.", "Interstitial O (3+) is left out, since it doesn't hold that charge here, and takes electrons from the valence band or from distant atoms. Interstitial O (4−) and interstitial O (3−) are left out, since each doesn't hold that charge here, and gives electrons to the conduction band or to distant atoms. Whether a defect holds a charge was tested only in PBEsol or r²SCAN, so a state that is left out might be held with the Fermi level between r²SCAN's band edge and HSE06's. One of the runs for each of Te on Mg (2−), O on Te (4−), O on Te (6−) and O on Te (8−) gave no usable energy, so a cheaper form may have been missed."]}, "run_times": {"this_property": ["Our DFT code, r²SCAN single point (11 atoms, 75 k-points): 12 s on 4 vCPUs (Intel Xeon).", "Our DFT code, HSE06 single point with band energies (11 atoms, 42 k-points, bands at 1 k-point): 25 s on 16 vCPUs (AMD EPYC).", "Our DFT code, r²SCAN single point with band energies (11 atoms, 144 k-points, bands at 4 k-points): 15 s on 4 vCPUs (Intel Xeon).", "Our DFT code, r²SCAN DFPT Γ-point phonons, permittivity and Born charges with their ground state (11 atoms, 75 k-points, further k-points of its own for the field's response): 18 s on 16 vCPUs (AMD EPYC).", "pydefect, finite-size charge corrections, 279 runs: 2 to 4 s each on 4 vCPUs, summing to 9.8 min.", "Our DFT code, r²SCAN DFPT permittivity and Born charges with their ground state (11 atoms, 75 k-points, further k-points of its own for the field's response): 13 s on 16 vCPUs (Intel Xeon).", "Our DFT code, RPA@r²SCAN dielectric matrix at one q-point with its ground state (11 atoms, 3 k-points, 1,302 empty bands, 150 eV screening cutoff): 15 s on 16 vCPUs (Intel Xeon).", "Our DFT code, DD-RSH-CAM single point (11 atoms, 42 k-points): 38 s on 16 vCPUs (Intel Xeon).", "Our DFT code, DD-RSH-CAM's screened stand-in single point with band energies (11 atoms, 42 k-points, bands at 1 k-point): 55 s on 16 vCPUs (Intel Xeon).", "Its runs, timed or not, include those on the perfect crystal, and any on an element, but not those behind its hull of competing phases."]}}